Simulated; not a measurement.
{"formula": "Ge3Si", "space_group": "P-4m2", "property": "vacancy", "of": {"defect": "Si vacancy", "charge": 0}, "method": {"name": "r²SCAN supercell, relaxed in a fixed cell", "program": "dft", "known_error": "In 25 pure metals the vacancy's energy was 0.3 eV from the measured one on average and up to 1.1 eV off, and five vacancies other than O's in compounds with a gap were 0.2 to 1.1 eV too low; no alloy or metallic compound was checked, and of magnetic compounds only two oxides, whose O vacancies were 0.3 and 0.9 eV too high."}, "notes": ["It is in a supercell of 64 atoms that repeats every 11.2 Å.", "This functional tends to spread holes that may really be localised, with a distortion and a deep level, and no starting structure was made to localise one.", "Only the neutral defect was calculated, though in a crystal with a gap a charged one may cost less."], "caution": "Some of these results are doubtful; see the notes after them.", "structure": {"cell": {"a": 3.967, "c": 5.604}, "sites": [["Ge", "1a", 0, 0, 0], ["Ge", "2g", 0, 0.5, 0.2557], ["Si", "1c", 0.5, 0.5, 0.5]], "relaxed_in": "r²SCAN", "starting_structure": "an ordered model of a disordered alloy, made by putting other elements into a structure from the Materials Project or the Crystallography Open Database and relaxing it with the learned potential PET-OMat"}, "values": {"formation_energy_with_its_atom_put_in_its_element_eV": 3.02, "the_same_with_no_atom_moved_eV": 3.4, "element_as": "Si (space group Fd-3m)", "change_of_net_moment_muB": 0.0}, "ground_state": {"method": "r²SCAN", "program": "dft", "energy_above_hull_meV_per_atom": 8, "magnetic_order": "none"}, "notes_on_the_results": {"notes": ["Relaxing moves the nearest atoms: 4 Ge by 0.28 Å inwards on average. The distances that shorten by 0.4 Å or more, to under 3.6 Å, are 4 Ge–Ge from 3.92 to 3.40 Å.", "The crystal's gap in r²SCAN is 0.56 eV, and the vacancy leaves 4.0 holes in the valence band or near it. Electrons or holes crowd the band of so small a cell, and an estimate of that, 0.13 eV, has been taken off the energy. Even so, the vacancy's energy can lie 0.5 eV from a lone one's.", "The final run's finer k-points raised the vacancy's energy by 0.21 eV, which is included. A learned potential (PET-OMat) gave DFT its first guess, and found no other low minimum by pushing the atoms around this vacancy. From the undistorted crystal, DFT reached the same energy.", "The crystal lies above a mixture that has elemental Si, so Si's chemical potential in it may be above the element's, which would raise the energy by as much.", "The remaining notes are on the crystal's structure and ground state.", "At its size, the gap in r²SCAN is typically 20 to 40% too narrow, by our tests, and can be under half the real one."]}, "run_times": {"this_property": ["The learned potential PET-OMat, relaxations of a supercell with a vacancy (63 atoms, 1 defect position): 24 s on 16 vCPUs (Intel Xeon).", "r²SCAN relaxation in a fixed cell, 3 runs (9 k-points): from 26 s (64 atoms, 4 steps) to 31 s (63 atoms, 5 steps) on 16 vCPUs (AMD EPYC), summing to 85 s.", "r²SCAN single point, 5 runs (63 atoms): from 33 s (9 k-points, spin-polarised) to 39 s (32 k-points) on 16 vCPUs (AMD EPYC), summing to 3.1 min.", "r²SCAN single point, 3 runs: from 6 s (4 atoms, 144 k-points) to 52 s (63 atoms, 9 k-points) on 4 vCPUs (AMD EPYC), summing to 66 s.", "Together these used 83 vCPU-minutes.", "Its runs, timed or not, include those on the perfect crystal, but not any shared ones behind its element's energy."]}}